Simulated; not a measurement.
{"formula": "LiAsO2", "space_group": "P2_1/c", "property": "refractive index and optical absorption", "method": {"name": "r²SCAN+rVV10 by independent particles, moved to HSE06's gap, without excitons, local fields, phonons or spin–orbit coupling", "program": "dft", "known_error": "In our tests on 54 crystals with direct gaps over 1.2 eV, it missed the refractive index measured below the gap by 3% on average, while Abbe numbers were about a quarter too high, and absorption near the edge was often only half the measured."}, "notes": ["Local fields would lower the index and the absorption most for light polarised perpendicular to its layers. In our tests on four layered semiconductors, that index less the one within the layers was 0.2 to 0.6 too high, so a large birefringence may be half the real one, and a small one many times too small or of the wrong sign.", "Coordinates of k are in the reciprocal axes of the conventional cell.", "The remaining notes are on the crystal's structure and ground state.", "The gap in r²SCAN+rVV10 is typically 20 to 30% too narrow, by our tests."], "structure": {"cell": {"a": 4.697, "b": 16.48, "c": 5.434, "beta": 89.84}, "sites": [["Li", "4e", 0.2568, 0.2082, 0.3513], ["Li", "4e", 0.2439, 0.7076, 0.4811], ["As", "4e", 0.2276, 0.5977, 1.0128], ["As", "4e", 0.2709, 0.0969, 0.8836], ["O", "4e", 0.1019, 0.6166, 0.6974], ["O", "4e", 0.1563, 0.6907, 0.1377], ["O", "4e", 0.3432, 0.1901, 0.008], ["O", "4e", 0.3989, 0.1168, 0.5675]], "relaxed_in": "r²SCAN+rVV10", "starting_structure": "a guess, made by putting other elements into another crystal's structure, and relaxing or resizing it with learned potentials"}, "values": {"refractive_index_at_long_wavelengths": 1.83, "electronic_permittivity": 3.36, "refractive_index_at_589_nm": 1.87, "refractive_index_at_589_nm_by_polarisation": {"along b": 1.82, "nearly perpendicular to the ab plane": 1.89, "at 7° from a": 1.91}, "birefringence_at_long_wavelengths": 0.088, "birefringence_at_589_nm": 0.098, "abbe_number": 31, "onset_of_direct_absorption_at_1_per_μm_eV": 5.18, "onset_above_band_gap_eV": 0.19, "onset_of_direct_absorption_at_10_per_μm_eV": 5.35, "direct_absorption_at_589_nm_per_μm": 0, "efficiency_of_an_ideal_solar_cell_0.5_μm_thick_by_direct_absorption_percent": 0.0}, "ground_state": {"method": "r²SCAN+rVV10", "program": "dft", "energy_above_hull_meV_per_atom": 3, "magnetic_order": "none"}, "notes_on_the_results": {"notes": ["Every transition is moved up by 0.87 eV, which makes the least direct gap 5.12 eV, as in HSE06. The band gap in HSE06 is 4.99 eV, and without phonons nothing is absorbed between the two.", "The transition across r²SCAN+rVV10's least direct gap, at a point near k = (0.37, 0.08, 0.47), is forbidden or nearly so: its Kane energy 2|p|²/m is under 0.01 eV. The first transition at that point whose mean Kane energy is 1 eV or more lies 0.45 eV higher.", "The polarisations' onsets lie close together: their spread, from where one reaches 1 per μm to where all do, is 0.08 eV.", "Up to 12 eV, the mean ε₂, smoothed by 0.1 eV, has peaks of 3.5 at 5.9 eV, 4.0 at 8.0 eV and 3.0 at 10.9 eV.", "The onsets share the error of HSE06's gap. In our tests on crystals other than halides to which it gave 4 to 6 eV, HSE06 missed 14 measured band gaps by 0.4 eV on average, nearly always too narrow, and 28 edges of absorption by as much, either way."]}, "run_times": {"this_property": ["HSE06 single point with band energies (32 atoms, 12 k-points, bands at 8 k-points): 44 s on 16 vCPUs (Intel Xeon).", "r²SCAN+rVV10 single point with independent-particle optics (32 atoms, 36 k-points, 212 bands, k·p interpolation between the k-points): 46 s on 16 vCPUs (Intel Xeon).", "r²SCAN+rVV10 single point with independent-particle optics (32 atoms, 36 k-points, 1 k-point for the optics, 54 empty bands): 31 s on 16 vCPUs (Intel Xeon).", "Together these used 32 vCPU-minutes."]}}